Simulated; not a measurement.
{"formula": "GaTi4Se4S4", "space_group": "F-43m", "property": "Bader charges", "method": {"name": "r²SCAN, with Bader's analysis of the density", "program": "our DFT code", "known_error": "In our tests on over 100 crystals, our DFT code's and VASP's mean charges of an element differed by 0.01 e in the median, and by about 0.3 e at most, in perchlorates, where our DFT code's match a calculation with all the electrons."}, "notes": ["A Bader charge is not an oxidation state: in a salt it's usually smaller, and in an alloy it also counts how the atoms share the space.", "Our own script averages the atoms' charges, and gives any maximum of the density on a bond between two like atoms of a non-metal or metalloid to those atoms.", "The remaining notes are on the crystal's structure and ground state.", "r²SCAN can choose the wrong magnetic order, or give one to a crystal that really has none."], "caution": "The crystal's structure or ground state is in some doubt; see the notes after the results.", "values": {"mean_charges_e": {"Ga": 1.1, "Ti": 1.71, "Se": -0.94, "S": -1.05}, "mean_basin_volumes_Å3": {"Ga": 14.7, "Ti": 9.7, "Se": 28.4, "S": 27.8}}, "structure": {"cell": {"a": 10.363}, "sites": [["Ga", "4a", 0, 0, 0], ["Ti", "16e", 0.3925, 0.3925, 0.3925], ["Se", "16e", 0.134, 0.134, 0.134], ["S", "16e", 0.6208, 0.6208, 0.6208]], "relaxed_in": "r²SCAN", "starting_structure": "a calculated one, made by putting other elements into a structure from the Materials Project or the Crystallography Open Database and relaxing it with the learned potential PET-OMat"}, "ground_state": {"method": "r²SCAN", "program": "our DFT code", "energy_above_hull_meV_per_atom": 11, "magnetic_order": "antiferromagnetic"}, "notes_on_the_results": {"notes": ["The remaining notes are on the crystal's structure and ground state.", "Calculated moments can open a gap as narrow as this crystal's in one that is really a metal, as r²SCAN's do in TaSe₂, though a real gap may also be wider."]}, "run_times": {"this_property": ["Our DFT code, r²SCAN single point with Bader charges (26 atoms, 216 k-points, spin-polarised): 72 s on 16 vCPUs (AMD EPYC)."]}}